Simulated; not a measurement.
{"formula": "Rb2(N3)Br", "space_group": "P4/mbm", "property": "relaxed structure and formation energy", "method": {"name": "r²SCAN+rVV10", "program": "dft"}, "notes": ["A learned potential took the relaxation's first steps, and DFT finished it. No distortion of lower symmetry was looked for, except any that an order of spins or orbitals brings, so the crystal may be unstable against one.", "The hull is built from a list of measured and predicted phases of these elements, in the same method. Most of those were relaxed by a learned potential and then loosely by DFT, which in a few left the potential's cell as it was.", "A label such as N1 counts that element's sites, in the structure's order.", "The formation energy is relative to bcc Rb, N₂ molecules and solid Br₂.", "Our list of phases has no other structure of this formula, so none was compared.", "r²SCAN makes azides too stable beside N₂. In our tests without dispersion, 11 metal azides all came out below their measured formation enthalpies (Gray and Waddington, 1956, Proc. R. Soc. Lond. A 235, 106), by 0.5 to 1.1 eV for each N₃ group. So an azide can seem stable though the real one would release energy by giving off N₂.", "The gap in r²SCAN+rVV10 is typically 20 to 30% too narrow, by our tests."], "values": {"formation_energy_eV_per_atom": -0.828, "energy_above_hull_meV_per_atom": 0, "cohesive_energy_eV_per_atom": 3.75, "band_gap_eV": 4.5, "gap_is_direct": true, "least_direct_gap_eV": 4.5, "density_g_per_cm3": 3.5, "volume_Å3_per_atom": 23.16, "magnetic_order": "none", "dimensions_of_bonding": 3, "is_polar": false, "nearest_neighbours_Å": {"N–N": 1.18, "Rb–N": 3.03, "Rb–Br": 3.56}, "neighbours": {"Rb": "4 N at 3.03 Å and 4 Br at 3.56 Å [4 more N at 3.58 Å]", "N1": "2 N at 1.18 Å (180° apart)", "N2": "1 N at 1.18 Å and 4 Rb at 3.03 Å", "Br": "8 Rb at 3.56 Å"}, "shortest_distances_of_other_pairs_Å": {"Rb–Rb": 3.8}, "lowest_mixture_of_other_formulas": [{"formula": "RbN3", "space_group": "I4/mcm", "share_of_atoms": 0.667, "formation_energy_eV_per_atom": -0.238, "structure_is_from": "the Materials Project"}, {"formula": "RbBr", "space_group": "Pm-3m", "share_of_atoms": 0.333, "formation_energy_eV_per_atom": -1.985, "structure_is_from": "the Materials Project"}], "energy_above_that_mixture_meV_per_atom": -7}, "structure": {"cell": {"a": 6.024, "c": 7.658}, "sites": [["Rb", "4e", 0, 0, 0.2481], ["N", "2c", 0, 0.5, 0.5], ["N", "4h", 0.138, 0.638, 0.5], ["Br", "2d", 0, 0.5, 0]], "relaxed_in": "r²SCAN+rVV10", "before_relaxation": {"source": "a calculated one, made by putting other elements into a structure from the Materials Project or the Crystallography Open Database and relaxing it with the learned potential PET-OMat", "space_group": "P4/mbm", "cell": {"a": 6.224, "c": 7.897}, "sites": [["Rb", "4e", 0, 0, 0.2528], ["N", "2c", 0, 0.5, 0.5], ["N", "4h", 0.135, 0.635, 0.5], ["Br", "2d", 0, 0.5, 0]]}}, "notes_on_the_results": {"notes": ["The RbBr in the mixture lies 3 meV per atom below its usual form, which is in space group Fm-3m (COD 9009737).", "The relaxed crystal is itself among the listed phases, one built by analogy with a form of Rb₂N₃I.", "No moments survive from a start with parallel spins.", "The band gap is direct, at Z."], "on_the_method": {"known_error": "On compounds with a large volume per atom in our tests, it missed measured formation enthalpies by 0.06 eV per atom and volumes by 1.7% on average. Its competing phases and elements may have used any of our builds. Put on one zero, their energies agreed within 0.13 meV per atom in nine of ten, but about one magnetic run in fifty ended in another state."}}, "run_times": {"relaxation_and_ground_state": ["r²SCAN+rVV10 single point, 2 runs (12 atoms): 10 s (150 k-points) and 17 s (36 k-points, spin-polarised) on 4 vCPUs (Intel Xeon).", "r²SCAN+rVV10 relaxation (12 atoms, 36 k-points, 6 steps): 13 s on 4 vCPUs (Intel Xeon 6975P-C).", "r²SCAN+rVV10 single point with band energies, 2 runs (12 atoms, 36 k-points): 8 s (bands at 43 k-points) and 12 s (bands at 14 k-points) on 4 vCPUs (AMD EPYC).", "Together these used 4.0 vCPU-minutes."]}}